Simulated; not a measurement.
{"material": "amorphous SiO₂/largely crystalline HfO₂ with an oxide layer of 75% La and 25% Sn", "family": "dipole layers between amorphous silica and largely crystalline hafnia", "design": {"dopant": "Sn", "codopant": "La", "share": 75}, "added_cations_1e14_per_cm2": {"La": 5.44, "Sn": 1.81}, "method": "Learned potentials made this structure. NEP89 quenched the two films, and PET-MAD relaxed them, and then, with every mass set to 25 u, melted the middle of the stack at 5000 K, held it at 3200 K for 4.5 ps, cooled it to 1400 K in 9 ps and then to 100 K, and relaxed it. r²SCAN at 500 eV (PAW, Γ point, dipole correction) then relaxed it for up to 12 steps, towards 0.12 eV/Å. Atoms tagged 0 stayed where the potentials put them, and those tagged 2 moved as one body. The undoped stacks' and crystalline oxides' values were calculated beforehand in the DFT code, with the same PAW files. A threshold shift is the vacuum step of a blank, which is the same stack with a layer of HfO₂, less this stack's.", "check_against_measurements": "This method missed its check: for six elements, differences between mean shifts were 0.32 V off, where 0.25 was allowed and predicting no change gives 0.44. That supports a large change's direction, and not its size. The other quantities are unchecked. No measured shift was compared for Sn.", "limits": "There is no silicon channel, gate metal or fixed charge, and the layer was put at the interface by hand. The potentials have no explicit long-range electrostatics. PET-MAD's energies favour large dipoles more than r²SCAN's do, so it probably exaggerates differences between layers. The slab's free faces can set its gap. The melt's height is fixed by an assumed volume for each oxide, which the added thickness mostly repeats.", "note": "This is one small glass. Its step scatters from glass to glass by 0.6 to 1.2 V, depending on the layer, so only the mean of many is a prediction. A state's shares are as the DFT code divides it among the atoms, and another division would give other shares.", "zero_of_the_shifts": "The blank only adds HfO₂ to HfO₂, which should shift nothing, yet its vacuum step lies 0.26 ± 0.05 V from that of the stack with no layer, for an unknown cause. So the zero of these shifts is unsure by about that much, and those from the blank were mostly more negative than the measured ones.", "threshold_shift_of_all_cells_V": {"mean": -0.511, "standard_error": 0.065, "cells": 123, "mean_from_the_stack_with_no_layer": -0.237}, "r2SCAN": {"vacuum_step_hafnia_less_silica_eV": 0.367, "slab_gap_eV": 1.865, "highest_filled_state_shares": {"Si": 0.0, "O": 0.95, "Hf": 0.05, "La": 0.0, "Sn": 0.0}, "lowest_empty_state_shares": {"Si": 0.05, "O": 0.57, "Hf": 0.0, "La": 0.03, "Sn": 0.34}, "threshold_shift_V": -1.893, "largest_force_left_eV_per_angstrom": 0.69, "dopants": {"La": {"effective_coordination_number": 5.0, "oxygen_bond_angstrom": 2.387, "share_of_its_oxygens_on_Si": 0.33, "share_of_its_oxygens_on_Hf": 0.62}, "Sn": {"effective_coordination_number": 4.44, "oxygen_bond_angstrom": 1.993, "share_of_its_oxygens_on_Si": 0.62, "share_of_its_oxygens_on_Hf": 0.25}}, "Si_O_Si_bridges": 42, "oxygens_on_one_Si": 12, "O_O_bonds": 0}, "structure_from_the_learned_potentials": {"cell_angstrom": [10.5, 10.5, 30.0], "elements": "Si Si O O Si O Si O Si Si O O O O O O Si O O Si O O Si O O O O O Si O O O O Si O O Si Si O O Si O Si Si O O Si Si O O O O O O Si O O O O O O O Si O O Si O Si Si O O Si O O O Hf Hf O Hf Hf O Hf Hf O O O O O O Hf O O O O O O O O O Hf Hf O O O Hf Hf O O O Hf O O O O Hf O Hf O O Hf Hf O Hf Hf Hf Hf O O O O O Hf O Hf O O O O O Hf O O O Hf La O O La O O La La La O O O Sn O O O O O O La Sn", "tags": "101011110001111000100001101100000001100111100011101010011100011000010001112212221112122122111221222121121112122221211122121121211122221121211122111111111111111111111", "positions_angstrom": [[1.436, 4.833, 13.148], [3.743, 7.962, 6.421], [8.929, 8.513, 10.775], [6.683, 7.696, 8.316], [10.136, 5.022, 11.095], [1.16, 7.834, 9.744], [7.301, 8.455, 11.015], [2.66, 5.552, 9.346], [7.82, 4.75, 7.474], [2.595, 2.684, 7.75], [5.491, 1.182, 6.587], [4.323, 4.24, 10.718], [10.474, 3.725, 10.181], [2.855, 1.573, 12.71], [6.927, 8.574, 12.589], [7.615, 5.301, 8.992], [2.109, 6.927, 8.73], [10.08, 1.79, 8.587], [6.052, 7.77, 14.942], [6.416, 6.373, 9.2], [4.412, 10.348, 8.549], [3.906, 3.559, 8.07], [4.159, 0.345, 7.013], [6.533, 9.651, 10.224], [9.119, 5.605, 16.463], [9.396, 4.462, 7.31], [5.555, 2.065, 13.119], [4.616, 0.703, 11.036], [6.806, 7.455, 6.704], [1.114, 6.364, 7.598], [6.284, 1.548, 9.084], [2.072, 2.208, 9.187], [2.573, 7.153, 5.569], [4.028, 4.717, 9.19], [5.128, 5.672, 8.538], [3.046, 4.88, 13.168], [10.003, 7.728, 9.778], [6.64, 1.864, 7.518], [7.368, 5.939, 6.448], [7.949, 9.61, 14.658], [1.257, 1.724, 12.708], [1.013, 5.559, 11.763], [8.324, 9.841, 16.273], [9.496, 8.738, 6.776], [3.752, 9.564, 6.121], [1.523, 3.654, 7.077], [4.403, 1.024, 12.645], [0.554, 2.269, 9.808], [3.782, 6.784, 11.49], [0.493, 5.216, 5.381], [6.604, 7.0, 10.67], [6.892, 3.44, 7.241], [3.116, 7.65, 15.316], [9.544, 8.254, 8.337], [1.056, 6.641, 6.006], [9.694, 6.19, 10.082], [0.6, 1.423, 11.205], [0.959, 3.289, 13.048], [3.296, 7.754, 7.985], [2.926, 1.389, 6.86], [8.011, 1.134, 7.121], [8.722, 0.932, 16.215], [4.115, 5.309, 11.987], [10.473, 7.84, 5.824], [5.292, 7.533, 6.088], [9.605, 1.288, 7.093], [10.063, 10.273, 6.711], [5.459, 0.289, 9.746], [0.107, 3.94, 6.373], [7.954, 8.522, 6.234], [10.096, 2.412, 5.984], [7.392, 8.151, 14.126], [0.604, 4.063, 19.196], [9.831, 3.289, 15.353], [2.02, 4.034, 22.802], [8.739, 0.533, 24.184], [7.16, 2.211, 19.322], [4.738, 7.539, 22.609], [3.493, 0.535, 24.193], [6.154, 2.285, 23.083], [3.391, 5.819, 20.72], [1.916, 9.292, 19.222], [1.969, 2.315, 19.294], [9.99, 4.037, 22.598], [3.412, 9.242, 20.631], [9.989, 0.536, 22.602], [4.789, 2.288, 24.56], [7.523, 3.829, 14.224], [4.738, 0.539, 22.606], [0.906, 5.785, 23.084], [0.658, 5.847, 20.967], [2.083, 9.349, 17.131], [8.587, 2.308, 20.787], [9.988, 7.536, 22.599], [2.019, 7.537, 22.804], [8.432, 7.756, 18.859], [10.037, 2.288, 24.558], [7.597, 9.286, 24.608], [7.596, 5.781, 24.613], [7.2, 9.335, 19.264], [6.154, 9.285, 23.086], [3.112, 4.047, 18.978], [5.958, 3.843, 18.889], [2.346, 2.286, 24.619], [9.729, 7.546, 20.43], [9.768, 0.507, 20.476], [3.09, 0.597, 18.94], [2.347, 9.286, 24.618], [0.657, 9.294, 20.936], [3.491, 7.535, 24.195], [7.268, 0.535, 22.792], [4.739, 4.043, 22.608], [2.018, 0.535, 22.805], [5.921, 9.262, 20.936], [0.906, 2.285, 23.087], [3.448, 2.314, 20.763], [10.342, 4.034, 17.195], [5.875, 5.817, 20.889], [10.038, 9.282, 24.558], [8.742, 7.532, 24.185], [9.674, 4.021, 20.546], [7.595, 2.283, 24.607], [4.481, 0.548, 20.477], [4.582, 7.485, 20.436], [0.905, 9.284, 23.087], [1.928, 5.787, 19.28], [7.269, 4.035, 22.793], [0.58, 0.45, 18.926], [8.69, 3.627, 18.511], [5.849, 0.592, 18.997], [7.265, 7.533, 22.8], [3.491, 4.035, 24.194], [10.037, 5.783, 24.555], [8.742, 4.033, 24.183], [8.664, 5.714, 20.373], [0.67, 2.206, 20.934], [4.788, 5.786, 24.57], [8.637, 9.299, 20.803], [2.345, 5.786, 24.614], [4.594, 4.082, 20.43], [1.282, 5.48, 17.276], [5.943, 2.285, 20.974], [4.79, 9.288, 24.564], [6.151, 5.783, 23.091], [4.272, 7.963, 13.375], [0.632, 5.585, 14.343], [9.1, 4.726, 12.311], [4.475, 8.604, 16.842], [5.75, 7.759, 18.757], [8.557, 7.051, 14.105], [0.86, 7.375, 16.188], [8.61, 1.743, 14.147], [0.749, 0.572, 16.344], [8.366, 0.544, 18.974], [7.03, 9.435, 17.121], [1.263, 2.517, 17.292], [6.672, 3.698, 12.321], [0.429, 0.89, 13.823], [0.651, 7.567, 18.962], [3.185, 7.474, 18.758], [9.753, 9.12, 16.51], [5.511, 5.289, 12.794], [4.414, 10.191, 13.535], [7.345, 5.793, 18.409], [9.063, 5.121, 14.45]]}, "structure_after_r2SCAN": {"cell_angstrom": [10.5, 10.5, 30.0], "elements": "Si Si O O Si O Si O Si Si O O O O O O Si O O Si O O Si O O O O O Si O O O O Si O O Si Si O O Si O Si Si O O Si Si O O O O O O Si O O O O O O O Si O O Si O Si Si O O Si O O O Hf Hf O Hf Hf O Hf Hf O O O O O O Hf O O O O O O O O O Hf Hf O O O Hf Hf O O O Hf O O O O Hf O Hf O O Hf Hf O Hf Hf Hf Hf O O O O O Hf O Hf O O O O O Hf O O O Hf La O O La O O La La La O O O Sn O O O O O O La Sn", "tags": "101011110001111000100001101100000001100111100011101010011100011000010001112212221112122122111221222121121112122221211122121121211122221121211122111111111111111111111", "positions_angstrom": [[1.244, 4.844, 13.127], [3.743, 7.962, 6.421], [8.992, 8.466, 10.79], [6.683, 7.696, 8.316], [9.797, 4.92, 10.897], [1.17, 7.818, 9.759], [7.367, 8.433, 11.036], [2.661, 5.562, 9.389], [7.82, 4.75, 7.474], [2.595, 2.684, 7.75], [5.491, 1.182, 6.587], [4.45, 4.423, 10.74], [10.506, 3.695, 10.133], [3.079, 2.016, 12.522], [7.129, 8.545, 12.641], [7.615, 5.301, 8.992], [2.109, 6.927, 8.73], [10.08, 1.79, 8.587], [6.25, 7.96, 14.988], [6.416, 6.373, 9.2], [4.412, 10.348, 8.549], [3.906, 3.559, 8.07], [4.159, 0.345, 7.013], [6.573, 9.636, 10.261], [9.671, 5.65, 16.948], [9.396, 4.462, 7.31], [5.851, 2.393, 12.568], [4.64, 0.681, 11.01], [6.806, 7.455, 6.704], [1.114, 6.364, 7.598], [6.284, 1.548, 9.084], [2.072, 2.208, 9.187], [2.573, 7.153, 5.569], [4.028, 4.717, 9.19], [5.128, 5.672, 8.538], [2.83, 4.917, 12.881], [10.022, 7.698, 9.75], [6.64, 1.864, 7.518], [7.368, 5.939, 6.448], [8.528, 9.3, 14.694], [1.488, 1.803, 12.662], [0.391, 5.534, 11.943], [8.946, 9.582, 16.3], [9.496, 8.738, 6.776], [3.752, 9.564, 6.121], [1.523, 3.654, 7.077], [4.592, 1.335, 12.506], [0.573, 2.237, 9.805], [3.832, 7.005, 11.621], [0.493, 5.216, 5.381], [6.642, 6.989, 10.685], [6.892, 3.44, 7.241], [3.526, 7.76, 15.308], [9.544, 8.254, 8.337], [1.056, 6.641, 6.006], [9.672, 6.151, 9.88], [0.718, 1.423, 11.223], [0.813, 3.257, 13.071], [3.296, 7.754, 7.985], [2.926, 1.389, 6.86], [8.011, 1.134, 7.121], [9.322, 0.684, 16.253], [4.07, 5.486, 11.987], [10.473, 7.84, 5.824], [5.292, 7.533, 6.088], [9.605, 1.288, 7.093], [10.063, 10.273, 6.711], [5.492, 0.263, 9.73], [0.107, 3.94, 6.373], [7.954, 8.522, 6.234], [10.096, 2.412, 5.984], [7.622, 8.047, 14.16], [1.337, 3.913, 19.43], [10.123, 3.302, 15.696], [2.812, 3.889, 23.03], [9.531, 0.388, 24.412], [7.904, 2.05, 19.563], [5.53, 7.394, 22.836], [4.285, 0.39, 24.421], [6.946, 2.139, 23.311], [4.142, 5.678, 20.915], [2.658, 9.15, 19.482], [2.722, 2.154, 19.53], [10.782, 3.892, 22.825], [4.164, 9.088, 20.856], [10.781, 0.391, 22.829], [5.581, 2.143, 24.788], [7.9, 3.85, 14.315], [5.53, 0.394, 22.833], [1.698, 5.64, 23.311], [1.441, 5.71, 21.177], [2.772, 9.231, 17.368], [9.335, 2.142, 21.03], [10.78, 7.391, 22.826], [2.811, 7.392, 23.031], [9.176, 7.614, 19.134], [10.829, 2.142, 24.786], [8.389, 9.141, 24.835], [8.388, 5.636, 24.84], [7.968, 9.207, 19.481], [6.946, 9.14, 23.313], [3.833, 3.884, 19.19], [6.649, 3.64, 19.126], [3.138, 2.14, 24.847], [10.497, 7.414, 20.684], [10.512, 0.369, 20.719], [3.849, 0.438, 19.156], [3.139, 9.141, 24.846], [1.414, 9.154, 21.146], [4.283, 7.39, 24.423], [8.06, 0.39, 23.02], [5.531, 3.897, 22.836], [2.81, 0.39, 23.033], [6.688, 9.125, 21.144], [1.698, 2.14, 23.315], [4.179, 2.155, 20.979], [11.009, 3.897, 17.52], [6.639, 5.678, 21.056], [10.83, 9.136, 24.786], [9.534, 7.386, 24.412], [10.427, 3.854, 20.823], [8.387, 2.138, 24.834], [5.256, 0.392, 20.714], [5.326, 7.348, 20.689], [1.697, 9.139, 23.314], [2.671, 5.633, 19.515], [8.061, 3.89, 23.021], [1.327, 0.311, 19.128], [9.39, 3.495, 18.802], [6.596, 0.43, 19.194], [8.057, 7.388, 23.028], [4.283, 3.89, 24.422], [10.829, 5.637, 24.783], [9.534, 3.887, 24.41], [9.447, 5.574, 20.715], [1.432, 2.06, 21.145], [5.58, 5.641, 24.797], [9.388, 9.182, 21.028], [3.137, 5.641, 24.842], [5.316, 3.914, 20.67], [1.953, 5.289, 17.465], [6.686, 2.112, 21.194], [5.582, 9.142, 24.792], [6.943, 5.638, 23.319], [4.433, 8.377, 13.434], [0.733, 5.56, 14.488], [8.411, 4.384, 11.575], [5.156, 8.49, 17.136], [6.463, 7.659, 18.976], [8.399, 6.618, 14.095], [1.57, 7.252, 16.503], [9.237, 1.698, 14.323], [1.366, 0.381, 16.648], [9.13, 0.408, 19.16], [7.72, 9.202, 17.245], [1.842, 2.386, 17.447], [6.83, 4.115, 12.71], [0.942, 0.856, 13.84], [1.396, 7.42, 19.166], [3.913, 7.333, 18.928], [10.39, 8.895, 16.514], [5.408, 5.415, 12.959], [4.667, 10.705, 13.618], [7.969, 5.654, 18.942], [9.329, 5.134, 15.104]]}, "run_times": ["melt and quench of 2 cells with the learned potential PET-MAD, 64 runs (165 atoms): 2,073 to 5,273 s each on 4 vCPUs (AMD EPYC, Intel Xeon).", "r²SCAN relaxation, 128 runs (165 atoms): 131 to 2,076 s each on 16 vCPUs (AMD EPYC, Intel Xeon).", "HSE06 single point, 4 runs (165 atoms): 405 to 463 s each on 16 vCPUs (AMD EPYC)."]}